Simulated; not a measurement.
{"material": "amorphous Si₀.₆Ti₀.₄O₂ on 4H-SiC", "family": "amorphous insulators on GaN and silicon carbide", "design": {"channel": "4H-SiC", "host": "Si", "guest": "Ti", "share": 0.4, "nitrogen": 0}, "what": "one cell of amorphous Si₀.₆Ti₀.₄O₂", "formula": "Ti15O74Si22", "method": "Quenched from the melt with the learned potential PET-MAD, which also gave the vibrations, and relaxed with its cell in r²SCAN (our DFT code). The gap with vibrations is from one snapshot, so its difference from the gap at rest is noisy. A gap is at Γ. It passes over one filled level for every 20 anions, and up to as many empty ones that are spread over fewer than ten atoms. The optical permittivity is from r²SCAN in VASP.", "check_against_measurements": {"summary": "Barriers for holes were compared with 18 photoemission values from three groups, mostly of simple oxides on GaN. A change of insulator within one group's values was 0.63 eV off, against 1.03 eV for predicting no change, but among the metal oxides alone it was hardly better than predicting no change. Barriers for electrons failed the same check (1.6 eV off, no better than no change), and oxynitrides, the interface's own dipole and the other properties are unchecked.", "properties": {"barrier for holes": {"bar": "missed, with an error in a change of 0.63 eV, where 0.5 was allowed and predicting no change gives 1.03", "least_change_taken_as_resolved": "0.65 eV"}}, "failed": {"barrier for electrons": "an error in a change of 1.63 eV, against a bar of 0.50 and 1.60 for predicting no change"}}, "known_limit": "Against 12 measured cases on GaN and SiC, ten of this method's conduction edges were within about 0.8 eV, as often high as low. MgO's was about 3 eV too low, and that of an oxide of Al and Ti 1.5 eV too high. So a change in the barrier for electrons between insulators was no better than predicting none.", "caveats": ["By our own rule, a cell is partly crystallised if its cations' strongest Bragg peak is over half a perfect crystal's. Glassy ones have 0.15 to 0.4 of it, and some lie between.", "The hybrid's gaps of these glasses can miss those of real films by about 2 eV either way. Silica's is 9.9 eV against a measured 8.9 (Afanas'ev and Stesmans, 2000), and MgO's barriers on GaN are 2.3 eV for holes and 0.1 for electrons, against a measured 1.2 and 2.8 (Supardan and colleagues, 2019)."], "quench_ps": 13.8, "partly_crystallised": false, "density_g_cm3": 2.355, "optical_permittivity_zz": 2.639, "gap_ev": {"r2scan": 4.375, "hse06": 5.684, "dielectric_dependent_pbe0": 7.827, "dielectric_dependent_pbe0_with_vibrations": 7.475}, "cations": {"Si": {"anions_around": 4.0, "median_bond_angstrom": 1.622}, "Ti": {"anions_around": 4.467, "median_bond_angstrom": 1.82}}, "largest_force_left_ev_angstrom": 0.036, "structure_from_learned_potential": {"lattice_angstrom": [[12.045, 0.0, 0.0], [0.0, 12.045, 0.0], [0.0, 0.0, 12.045]], "sites_fractional": [["O", 0.3516, 0.4193, 0.3732], ["O", 0.8626, 0.6968, 0.1443], ["O", 0.0869, 0.9125, 0.0124], ["Si", 0.0345, 0.1563, 0.7005], ["O", 0.6206, 0.4292, 0.8769], ["Ti", 0.2395, 0.8015, 0.7875], ["Si", 0.5556, 0.3181, 0.9145], ["O", 0.5683, 0.7013, 0.3698], ["O", 0.6567, 0.0813, 0.6092], ["O", 0.9984, 0.5464, 0.0613], ["O", 0.7604, 0.4448, 0.4657], ["O", 0.8587, 0.7885, 0.7142], ["O", 0.2256, 0.3258, 0.0469], ["O", 0.184, 0.5498, 0.4177], ["O", 0.9092, 0.146, 0.654], ["Ti", 0.9976, 0.4284, 0.7582], ["Si", 0.5287, 0.0809, 0.5682], ["Ti", 0.7794, 0.8181, 0.172], ["O", 0.961, 0.7264, 0.9522], ["Ti", 0.1148, 0.3066, 0.1519], ["O", 0.3838, 0.6485, 0.9887], ["Si", 0.3567, 0.9134, 0.5667], ["Si", 0.9759, 0.6775, 0.0776], ["Si", 0.3362, 0.0101, 0.946], ["O", 0.4075, 0.9818, 0.0577], ["O", 0.3667, 0.2046, 0.3997], ["O", 0.1313, 0.1374, 0.6042], ["O", 0.4648, 0.1918, 0.6127], ["Si", 0.2903, 0.6136, 0.8986], ["O", 0.2277, 0.0862, 0.9775], ["O", 0.6727, 0.8734, 0.4793], ["O", 0.1222, 0.1684, 0.2108], ["Si", 0.6936, 0.3404, 0.4155], ["O", 0.0769, 0.9467, 0.2271], ["O", 0.4211, 0.8203, 0.4961], ["O", 0.7597, 0.234, 0.4652], ["Ti", 0.0961, 0.5586, 0.5371], ["O", 0.4676, 0.6306, 0.1911], ["Si", 0.138, 0.0289, 0.5212], ["O", 0.0802, 0.7917, 0.7726], ["O", 0.9251, 0.0932, 0.2544], ["Si", 0.533, 0.735, 0.2441], ["O", 0.6143, 0.723, 0.639], ["O", 0.0045, 0.5812, 0.7908], ["O", 0.972, 0.3447, 0.1072], ["Ti", 0.6323, 0.244, 0.1755], ["Si", 0.3713, 0.9296, 0.1779], ["Si", 0.1255, 0.8647, 0.1332], ["Si", 0.6876, 0.5268, 0.9421], ["O", 0.4146, 0.3187, 0.9121], ["O", 0.9745, 0.1189, 0.0218], ["O", 0.0881, 0.0694, 0.4047], ["Ti", 0.9812, 0.811, 0.6157], ["O", 0.1692, 0.3412, 0.4776], ["Si", 0.9251, 0.4393, 0.0215], ["Ti", 0.7921, 0.1235, 0.5586], ["O", 0.5932, 0.5752, 0.0264], ["O", 0.3452, 0.383, 0.595], ["O", 0.169, 0.6749, 0.9188], ["O", 0.2829, 0.2469, 0.7418], ["O", 0.0646, 0.2855, 0.7286], ["O", 0.4558, 0.8441, 0.235], ["O", 0.2908, 0.8947, 0.8911], ["O", 0.7253, 0.6186, 0.8511], ["Ti", 0.5658, 0.7728, 0.5038], ["Si", 0.4405, 0.1138, 0.3358], ["O", 0.4574, 0.9814, 0.6258], ["O", 0.7388, 0.1539, 0.1267], ["O", 0.2805, 0.8578, 0.6609], ["O", 0.4063, 0.0738, 0.8521], ["O", 0.8367, 0.014, 0.4704], ["Ti", 0.8641, 0.0762, 0.1185], ["O", 0.8879, 0.8058, 0.497], ["Si", 0.2176, 0.4238, 0.3796], ["Ti", 0.7446, 0.6894, 0.7145], ["O", 0.5238, 0.1679, 0.2441], ["O", 0.6909, 0.3367, 0.2809], ["O", 0.7935, 0.4751, 0.013], ["O", 0.0598, 0.9371, 0.581], ["O", 0.9579, 0.3943, 0.8986], ["O", 0.0546, 0.071, 0.8023], ["O", 0.2574, 0.8629, 0.1531], ["Ti", 0.0845, 0.0489, 0.9489], ["O", 0.2664, 0.9906, 0.5017], ["O", 0.8212, 0.9353, 0.0866], ["Si", 0.8005, 0.8889, 0.4391], ["O", 0.4064, 0.4553, 0.0747], ["Ti", 0.419, 0.3274, 0.4742], ["O", 0.5671, 0.231, 0.8158], ["O", 0.9619, 0.5134, 0.4915], ["O", 0.3606, 0.0283, 0.2693], ["O", 0.6399, 0.7676, 0.1694], ["O", 0.5669, 0.3452, 0.4598], ["Si", 0.056, 0.07, 0.2763], ["Si", 0.8474, 0.4875, 0.5565], ["Ti", 0.4201, 0.1974, 0.7675], ["Si", 0.0457, 0.6896, 0.856], ["O", 0.5871, 0.2957, 0.0423], ["Si", 0.3256, 0.3908, 0.9871], ["O", 0.882, 0.4099, 0.6632], ["O", 0.7949, 0.5957, 0.6132], ["O", 0.519, 0.0617, 0.4342], ["O", 0.2722, 0.4812, 0.901], ["O", 0.0737, 0.6991, 0.5749], ["O", 0.3213, 0.6719, 0.7817], ["Si", 0.4659, 0.5768, 0.0698], ["O", 0.8056, 0.8691, 0.3075], ["O", 0.134, 0.4671, 0.6612], ["Ti", 0.2081, 0.3293, 0.6291], ["O", 0.076, 0.7402, 0.1425], ["O", 0.1571, 0.3957, 0.2623]]}, "structure_after_r2scan": {"lattice_angstrom": [[11.75, -0.212, -0.362], [-0.212, 12.661, 0.064], [-0.362, 0.064, 11.958]], "sites_fractional": [["O", 0.3525, 0.4161, 0.3853], ["O", 0.8367, 0.7115, 0.1161], ["O", 0.0657, 0.9138, 0.9949], ["Si", 0.0383, 0.1649, 0.699], ["O", 0.5933, 0.4308, 0.8753], ["Ti", 0.2437, 0.8012, 0.7903], ["Si", 0.5239, 0.3253, 0.9146], ["O", 0.5546, 0.7092, 0.3789], ["O", 0.6713, 0.0727, 0.6095], ["O", 0.9801, 0.5559, 0.0843], ["O", 0.7984, 0.4151, 0.4603], ["O", 0.8731, 0.7454, 0.7019], ["O", 0.2131, 0.3341, 0.0602], ["O", 0.185, 0.533, 0.4453], ["O", 0.9071, 0.167, 0.6488], ["Ti", 0.0248, 0.4264, 0.7662], ["Si", 0.5439, 0.0931, 0.5586], ["Ti", 0.7706, 0.829, 0.1639], ["O", 0.9497, 0.7023, 0.9344], ["Ti", 0.1067, 0.3077, 0.1644], ["O", 0.391, 0.6437, 0.9833], ["Si", 0.3617, 0.9332, 0.5801], ["Si", 0.9566, 0.681, 0.0696], ["Si", 0.3389, 0.9991, 0.9513], ["O", 0.4147, 0.9747, 0.0669], ["O", 0.3857, 0.2101, 0.3834], ["O", 0.1183, 0.1311, 0.5994], ["O", 0.4964, 0.2055, 0.593], ["Si", 0.2807, 0.6132, 0.9023], ["O", 0.2311, 0.0714, 0.98], ["O", 0.6841, 0.8744, 0.4695], ["O", 0.1151, 0.1731, 0.2214], ["Si", 0.7064, 0.3319, 0.4033], ["O", 0.0596, 0.9606, 0.206], ["O", 0.4353, 0.8547, 0.5123], ["O", 0.7453, 0.2157, 0.4476], ["Ti", 0.1104, 0.5696, 0.565], ["O", 0.4702, 0.6355, 0.1917], ["Si", 0.1293, 0.0249, 0.5256], ["O", 0.0817, 0.7892, 0.7756], ["O", 0.9112, 0.0953, 0.247], ["Si", 0.5213, 0.7422, 0.2499], ["O", 0.6214, 0.7264, 0.6365], ["O", 0.0316, 0.5815, 0.7673], ["O", 0.9662, 0.3514, 0.1094], ["Ti", 0.6362, 0.2415, 0.1633], ["Si", 0.3638, 0.9296, 0.1826], ["Si", 0.1055, 0.875, 0.1215], ["Si", 0.6767, 0.5192, 0.9398], ["O", 0.3859, 0.3346, 0.9189], ["O", 0.9743, 0.1179, 0.0198], ["O", 0.0789, 0.0508, 0.4011], ["Ti", 0.9966, 0.7984, 0.6127], ["O", 0.1793, 0.3264, 0.4886], ["Si", 0.9245, 0.4479, 0.0265], ["Ti", 0.8003, 0.1186, 0.5451], ["O", 0.5975, 0.5674, 0.0338], ["O", 0.3695, 0.376, 0.6034], ["O", 0.1661, 0.6755, 0.9308], ["O", 0.2997, 0.2136, 0.7204], ["O", 0.0839, 0.2838, 0.7372], ["O", 0.4342, 0.8378, 0.2456], ["O", 0.2894, 0.8836, 0.9054], ["O", 0.7156, 0.6067, 0.8486], ["Ti", 0.5701, 0.7862, 0.5059], ["Si", 0.4481, 0.1153, 0.3264], ["O", 0.4559, 0.0209, 0.6369], ["O", 0.7369, 0.1647, 0.0956], ["O", 0.3012, 0.8715, 0.6785], ["O", 0.4091, 0.0556, 0.8558], ["O", 0.8526, 0.0088, 0.4721], ["Ti", 0.8537, 0.0785, 0.1042], ["O", 0.897, 0.8039, 0.4911], ["Si", 0.2166, 0.4181, 0.397], ["Ti", 0.7448, 0.6646, 0.7087], ["O", 0.536, 0.158, 0.2354], ["O", 0.7033, 0.3326, 0.2677], ["O", 0.7878, 0.4634, 0.0029], ["O", 0.0634, 0.9302, 0.59], ["O", 0.9789, 0.422, 0.9075], ["O", 0.0487, 0.0779, 0.7988], ["O", 0.2405, 0.8759, 0.1487], ["Ti", 0.0793, 0.0495, 0.9458], ["O", 0.263, 0.9979, 0.5129], ["O", 0.7988, 0.9442, 0.077], ["Si", 0.8144, 0.8898, 0.4326], ["O", 0.399, 0.4644, 0.0865], ["Ti", 0.4361, 0.3234, 0.4735], ["O", 0.5389, 0.2347, 0.8244], ["O", 0.9646, 0.5423, 0.522], ["O", 0.3603, 0.0276, 0.2687], ["O", 0.6258, 0.7876, 0.1795], ["O", 0.5813, 0.357, 0.4437], ["Si", 0.0456, 0.0709, 0.2713], ["Si", 0.8532, 0.4797, 0.566], ["Ti", 0.4302, 0.1559, 0.7447], ["Si", 0.0463, 0.6826, 0.8489], ["O", 0.5681, 0.3024, 0.0431], ["Si", 0.3103, 0.4017, 0.9987], ["O", 0.9011, 0.4076, 0.6723], ["O", 0.7631, 0.5578, 0.6136], ["O", 0.5249, 0.0601, 0.4294], ["O", 0.2495, 0.4881, 0.9121], ["O", 0.1089, 0.7119, 0.5757], ["O", 0.3032, 0.6681, 0.7816], ["Si", 0.4692, 0.5766, 0.0741], ["O", 0.8215, 0.874, 0.2998], ["O", 0.1572, 0.4599, 0.6693], ["Ti", 0.232, 0.33, 0.6357], ["O", 0.0536, 0.7558, 0.1355], ["O", 0.1463, 0.3941, 0.2784]]}, "run_times": ["r²SCAN and HSE06 on the channel's crystal in our DFT code (8 atoms): 8 s on 16 vCPUs (Intel Xeon).", "melt, quench and vibrations of the glass with PET-MAD, 6 runs (111 atoms): 844 to 1,694 s each on 4 vCPUs (AMD EPYC, Intel Xeon).", "r²SCAN relaxation of the glass in our DFT code, 6 runs (111 atoms): 128 to 650 s each on 16 vCPUs (AMD EPYC).", "levels of the glass in our DFT code, once with HSE06 and twice with dielectric-dependent PBE0, 6 runs (111 atoms): 292 to 588 s each on 16 vCPUs (AMD EPYC, Intel Xeon).", "melt and quench of the insulator on the channel with PET-MAD, 10 runs (285 atoms): 704 to 1,877 s each on 16 vCPUs (AMD EPYC, Intel Xeon).", "r²SCAN relaxation of the stack in our DFT code, 10 runs (381 atoms): 208 to 591 s each on 16 vCPUs (AMD EPYC, Intel Xeon)."]}